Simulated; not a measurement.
{"formula": "La3Au2Zn3", "space_group": "Cmcm", "property": "electric field gradients and quadrupole couplings", "method": {"name": "r²SCAN", "program": "dft", "known_error": "These runs use's own PAW data, which differ from the ground state's."}, "notes": ["The gradients are for atoms at rest. Vzz is the tensor's principal value of largest size. A coupling is the size of eQVzz/h, for the isotope's tabulated quadrupole moment Q (Stone, IAEA, INDC(NDS)-0833, 2021). A site's number counts its element's sites in the structure's order.", "Spin–orbit coupling is left out, which can move the gradients at and beside Au. In our tests it moved some heavy elements' by next to nothing, and Bi's in Bi₂Se₃ by over half."], "caution": "Some of these results are doubtful; see the notes after them.", "values": {"sites": {"La1": {"Vzz_1e21_V_per_m2": 11.2, "asymmetry": 0.48, "isotope": "139La", "quadrupole_coupling_size_MHz": 55.7, "highest_NQR_line_MHz": 11.7}, "La2": {"Vzz_1e21_V_per_m2": 3.41, "asymmetry": 0.59, "isotope": "139La", "quadrupole_coupling_size_MHz": 17.0, "highest_NQR_line_MHz": 3.51}, "Au": {"Vzz_1e21_V_per_m2": 33.1, "asymmetry": 0.48, "Vzz_axis": "at 84° to its shortest bond (to Zn)", "isotope": "197Au", "quadrupole_coupling_size_MHz": 438, "highest_NQR_line_MHz": 227}, "Zn1": {"Vzz_1e21_V_per_m2": -3.94, "asymmetry": 0.34, "isotope": "67Zn", "quadrupole_coupling_size_MHz": 11.6, "highest_NQR_line_MHz": 3.41}, "Zn2": {"Vzz_1e21_V_per_m2": 7.61, "asymmetry": 0.07, "isotope": "67Zn", "quadrupole_coupling_size_MHz": 22.5, "highest_NQR_line_MHz": 6.73}}}, "structure": {"cell": {"a": 4.61, "b": 10.76, "c": 15.772}, "sites": [["La", "4c", 0, 0.119, 0.25], ["La", "8f", 0, 0.3887, 0.0975], ["Au", "8f", 0, 0.3161, 0.6083], ["Zn", "4c", 0, 0.8283, 0.25], ["Zn", "8f", 0, 0.0988, 0.0453]], "relaxed_in": "r²SCAN", "starting_structure": "a calculated one from the Alexandria database"}, "ground_state": {"method": "r²SCAN", "program": "dft", "energy_above_hull_meV_per_atom": 38, "magnetic_order": "none"}, "notes_on_the_results": {"notes": ["By Löwdin's projections in the DFT code, Au's d orbitals hold 9.62 electrons, and dxy + dx²−y² − (dxz + dyz)/2 − dz² is 0.00, with z along the axis of Vzz. These counts move charge from anions to cations, so they compare only between sites with like neighbours, and to about 0.03 electron. A positive imbalance makes Vzz more positive, but uneven p orbitals, which aren't counted, often outweigh it.", "The gradient at Au is less sure than the known error says. Those of linear gold(I) were 11 to 38% too small, and those of square-planar gold(III) up to 1.9 mm/s off, most of all where the measured one is near zero.", "At La1, La2, Zn1 and Zn2, a coarser mesh of k-points may change the gradient by up to a quarter, or by 0.04 × 10²¹ V/m² where it is small."]}, "run_times": {"this_property": ["r²SCAN single point with electric field gradients (16 atoms, 480 k-points): 2.1 min on 4 vCPUs (Intel Xeon).", "r²SCAN single point with electric field gradients on a coarser k-mesh as a check (16 atoms, 288 k-points): 2.3 min on 4 vCPUs (Intel Xeon).", "r²SCAN single point (16 atoms, 288 k-points): 22 s on 16 vCPUs (AMD EPYC).", "Together these used 24 vCPU-minutes."]}}